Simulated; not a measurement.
{"material": "amorphous HfO₂", "defect": "Na in place of Hf", "method": "These results are calculated by density functional theory, in the hybrid HSE06 unless a key names another functional. The film is modelled by 6 periodic cells, with no surface, which were chosen from 12 for a low energy and a wide gap. First the learned potential PET-MAD-S 1.6 quenched them from the melt at about 70 K/ps, with springs to keep hot anions from pairing. r²SCAN then aged each by keeping whichever of over 100 local disturbances lowered it, and r²SCAN+rVV10 relaxed it to zero stress. Plain r²SCAN then relaxed its atoms once more. Each site is a random Hf atom of a cell. The film only relaxes about the defect, and isn't melted or annealed with it, so an impurity that was there during growth may be bonded otherwise. Our plane-wave PAW DFT code relaxed each charge at fixed volume and spin, first in r²SCAN (500 eV) from distorted starts and from the neighbouring charges' structures, and then in HSE06 (450 eV) from the best of those, at Γ. Spin–orbit coupling and zero-point motion are left out. Charged cells have Kumagai and Oba's correction, and vertical levels that of Gake et al., both in our own code, with the film's dielectric constants from perturbation theory in r²SCAN, at Γ in one to three of its cells.", "known_error": "In our tests, mostly on vacancies, H and main-group guests in oxides and nitrides, a site's thermodynamic level in HSE06 moved by 0.05 eV in VASP at the same structures (root mean square), by 0.2 in a cell four times as large, and by 0.2 with 60% more starts, which moved a mean of six sites by 0.1. Most hardly moved, and a few by 1 eV or more. Those starts moved HSE06's vertical levels by 0.4 eV, and formation energies in both HSE06 and r²SCAN by 0.2, apart from two sites in Si₃N₄. Where we compared them, HSE06's gaps of such cells lay from about 1.5 eV under measured ones (SiO₂ and AlN) to about 1 over (Nb₂O₅), so whether a level near an edge is in a real film's gap isn't settled.", "check_against_measurements": "In HSE06, eleven vertical levels in amorphous oxides were 0.9 eV from measured absorption, photoemission and detrapping energies (root mean square), which misses our bar of 0.6, though an absorption also has the attraction that these leave out. The error in a change was 1.2 eV, against 2.1 for predicting none. HSE06's thermodynamic levels in two silicate glasses failed against redox potentials in melts: under 80% of pairs were in order, and changes were worse than predicting none. A melt compensates each charge and these cells don't, and the errors follow the defect's charge, by about 1 eV for each unit.", "definitions": "A level is the Fermi level at which two relaxed charges are equal in energy, whatever barrier lies between them. A vertical level keeps the atoms of its first charge, and has no attraction between electron and hole. Each method's edges are its own highest filled and lowest empty levels of the same cell with nothing added. They can be tail states, and they and the film's own traps can lie on the miscoordinated atoms that a fast quench leaves. U is the level at which a charge gains an electron less that at which it loses one. It is given only at sites where every carrier is on or beside the defect, and the spin on the Na changes in both steps with no bond between anions made or broken, so its mean needn't be the difference of the mean levels. A carrier counts as spread if under about half of it lies in a sphere of 15 atoms' volume. So small a cell can't hold a shallow, hydrogen-like state. A state with no unpaired electron is spin-restricted. Each method has its own state of each charge, which is the lowest that it found, except that one with a spread carrier has to be 0.7 eV lower to count, and one with a carrier trapped elsewhere 0.5 eV. Charges that weren't tried can be lower, as the film itself can trap further carriers. A bond is any contact within 0.45 Å of the covalent radii's sum that no third atom bridges at over 80°. Formation energies have the Fermi level at the method's own valence edge, and exchange atoms with bcc Na and hcp Hf. They leave out what the glass itself gained, where undoing the defect shows a gain. If the Na held all the change, its formal valence would be the charge plus 4. An atom's spin or share is that in its Voronoi cell.", "charges_tried": ["−1", "−2", "−3"], "site": "1 of 6", "place_angstrom": [1.1, 7.46, 5.82], "bonds_of_the_Hf_that_was_there_in_r2scan": "O at 1.98, O at 2.02, O at 2.09, O at 2.11, O at 2.11, O at 2.35 Å", "the_host_cells_atoms_by_number_of_bonds_in_r2scan": {"Hf": {"6": 14, "7": 14, "8": 8}, "O": {"2": 1, "3": 41, "4": 29, "5": 1}}, "structure_before_relaxing_made_from_the_r2scan_host": {"lattice_angstrom": [[10.566, 0.143, -0.157], [0.142, 10.863, -0.103], [-0.16, -0.101, 11.085]], "positions_angstrom": {"Hf1": [2.83, 9.88, 4.2], "Hf2": [1.39, 3.92, 6.67], "Hf3": [3.85, 0.9, 6.82], "Hf4": [7.63, 8.93, 0.02], "Hf5": [0.51, 0.97, 2.54], "Hf6": [5.43, 5.91, 0.82], "Hf7": [6.88, 2.79, 9.57], "Hf8": [0.2, 3.37, 9.79], "Hf9": [7.76, 5.95, 9.0], "Hf10": [4.7, 8.28, 9.58], "Hf11": [6.27, 1.46, 5.02], "Hf12": [2.4, 4.17, 1.29], "Hf13": [4.3, 10.54, 1.34], "Hf14": [9.91, 8.02, 3.05], "Hf15": [9.15, 10.54, 5.29], "Hf16": [3.37, 2.3, 9.87], "Hf17": [4.66, 7.24, 6.59], "Hf18": [7.89, 0.35, 2.36], "Hf19": [9.37, 0.56, 10.02], "Hf20": [6.86, 10.21, 8.13], "Hf21": [10.09, 8.23, 8.78], "Hf22": [8.76, 3.55, 6.16], "Hf23": [6.33, 8.5, 3.11], "Hf24": [0.06, 4.59, 3.46], "Hf25": [2.98, 2.38, 4.25], "Hf26": [1.3, 10.69, 7.79], "Hf27": [5.25, 2.62, 1.64], "Hf28": [8.43, 3.65, 1.19], "Hf29": [0.07, 6.25, 0.44], "Hf30": [7.87, 7.48, 5.91], "Hf31": [2.57, 5.91, 9.0], "Hf32": [5.49, 4.24, 6.86], "Hf33": [1.37, 9.25, 11.39], "Hf34": [6.95, 5.21, 3.91], "Hf35": [3.57, 5.76, 3.68], "O36": [3.37, 9.23, 10.92], "O37": [9.57, 8.49, 5.09], "O38": [4.22, 0.54, 4.81], "O39": [8.63, 4.25, 3.15], "O40": [2.27, 2.12, 6.36], "O41": [9.65, 5.28, 9.69], "O42": [1.65, 5.54, 2.61], "O43": [7.63, 1.1, 8.89], "O44": [7.4, 4.0, 7.93], "O45": [3.64, 5.94, 1.58], "O46": [0.39, 12.24, 8.94], "O47": [6.81, 3.52, 5.24], "O48": [5.11, 5.43, 5.17], "O49": [10.19, 3.73, 7.6], "O50": [8.99, 2.66, 10.37], "O51": [10.46, 3.65, 5.08], "O52": [4.62, 2.68, 5.79], "O53": [3.1, 7.26, 5.18], "O54": [4.35, 1.15, 11.2], "O55": [5.33, 8.9, 7.7], "O56": [0.48, 11.11, 0.58], "O57": [2.15, -0.59, 2.12], "O58": [1.9, 2.61, -0.04], "O59": [2.14, 3.74, 8.69], "O60": [1.23, 8.68, 4.12], "O61": [7.28, 10.46, 4.15], "O62": [7.04, 4.73, 10.56], "O63": [3.84, 1.41, 2.5], "O64": [6.16, 7.8, 1.01], "O65": [2.97, 0.69, 8.67], "O66": [1.38, 2.88, 2.81], "O67": [6.01, 9.84, 10.01], "O68": [10.43, 4.32, 0.96], "O69": [8.49, 10.78, 0.35], "O70": [8.93, 7.05, 7.67], "O71": [0.64, 8.7, 7.35], "O72": [0.51, 8.13, 1.46], "O73": [8.61, 9.6, 9.19], "O74": [5.5, 6.5, 3.01], "O75": [8.98, 7.48, 10.52], "O76": [10.68, 6.4, 4.44], "O77": [6.57, 1.85, 3.04], "O78": [4.28, 3.85, 0.23], "O79": [2.4, 4.37, 4.91], "O80": [1.57, 5.08, 10.73], "O81": [3.95, 5.31, 7.51], "O82": [3.97, 3.81, 2.96], "O83": [7.83, 7.12, 3.82], "O84": [8.25, 5.44, 5.61], "O85": [5.99, 8.08, 5.23], "O86": [9.84, 10.76, 3.3], "O87": [0.06, 11.17, 6.43], "O88": [6.11, -0.6, 1.78], "O89": [9.62, 6.34, 2.04], "O90": [6.39, 6.3, 7.3], "O91": [4.21, 6.37, 10.19], "O92": [3.28, 7.69, 8.19], "O93": [6.61, 7.43, 9.67], "O94": [6.91, 2.36, 0.45], "O95": [5.85, 0.65, 6.95], "O96": [9.22, 1.97, 2.02], "O97": [1.09, 7.4, 10.07], "O98": [8.2, 1.56, 5.74], "O99": [6.47, 4.42, 1.95], "O100": [8.0, 9.49, 6.66], "O101": [0.52, 9.84, 9.56], "O102": [8.29, 8.94, 2.13], "O103": [1.32, 5.94, 7.26], "O104": [1.69, 0.76, 4.18], "O105": [2.78, 10.13, 6.31], "O106": [4.37, 9.18, 3.05], "O107": [5.03, 2.86, 8.65], "Na108": [1.1, 7.46, 5.82]}}, "gap_in_hse06_ev": 5.63, "gap_in_r2scan_ev": 4.49, "levels": [{"charges": "−1/−2", "above_valence_edge_in_hse06_ev": 2.12, "below_conduction_edge_in_hse06_ev": 3.52, "above_valence_edge_in_r2scan_ev": 1.15, "notes_on_hse06": ["Here the spin changes on the atoms beside the Na, and hardly on the Na itself."]}, {"charges": "−2/−3", "above_valence_edge_in_hse06_ev": 1.48, "below_conduction_edge_in_hse06_ev": 4.15, "above_valence_edge_in_r2scan_ev": 0.77, "notes_on_hse06": ["Here the spin changes on the atoms beside the Na, and hardly on the Na itself."]}, {"charges": "−1/−3", "above_valence_edge_in_hse06_ev": 1.8, "below_conduction_edge_in_hse06_ev": 3.83, "above_valence_edge_in_r2scan_ev": 0.96}], "vertical_levels": [{"from_charge": "−2", "to_charge": "−3", "above_valence_edge_in_hse06_ev": 3.1, "below_conduction_edge_in_hse06_ev": 2.53}, {"from_charge": "−3", "to_charge": "−2", "above_valence_edge_in_hse06_ev": 0.34, "below_conduction_edge_in_hse06_ev": 5.29}], "states_in_hse06": [{"charge": "−1", "unpaired_electrons": 0, "carriers": "on or beside the defect", "lowest_of_the_charges_tried_at_fermi_levels": "below 1.80 eV", "formation_energy_in_r2scan_ev": 10.66, "correction_included_in_hse06_ev": 0.39, "bonds_of_the_added_Na": "O at 2.20, O at 2.26, O at 2.26, O at 2.29, O at 2.38, O at 2.69 Å", "new_bonds_between_anions": ["O42–O76 at 1.46 Å"], "other_minima": [{"uncorrected_energy_over_this_in_hse06_ev": 0.92, "unpaired_electrons": 2}], "unpaired_electrons_tried_in_either_method": [0, 2], "starts": {"HSE06": 3, "r²SCAN": 16}, "largest_force_ev_per_angstrom": 0.035, "relaxed_positions_of_atoms_that_moved_over_0.15_angstrom": {"Hf6": [5.08, 5.95, 1.0], "Hf12": [2.3, 4.06, 1.27], "Hf14": [10.04, 8.1, 2.97], "Hf21": [10.09, 8.31, 8.61], "Hf24": [-0.11, 4.51, 3.37], "Hf26": [1.2, 10.84, 7.64], "Hf35": [3.49, 5.81, 3.89], "O37": [9.37, 8.44, 4.87], "O42": [1.41, 6.07, 3.26], "O45": [3.2, 5.91, 1.77], "O53": [3.32, 7.48, 5.07], "O60": [1.17, 8.8, 3.93], "O62": [7.16, 4.65, 10.5], "O68": [10.58, 4.37, 1.06], "O71": [0.2, 9.11, 7.17], "O72": [0.49, 8.16, 1.28], "O74": [5.29, 6.48, 3.02], "O76": [11.0, 6.39, 4.17], "O83": [7.66, 6.99, 3.73], "O87": [0.07, 11.49, 6.25], "O91": [4.08, 6.46, 10.34], "O103": [1.26, 5.83, 7.42], "Na108": [1.22, 7.57, 5.97]}}, {"charge": "−2", "unpaired_electrons": 1, "carriers": "on or beside the defect", "formation_energy_in_r2scan_ev": 11.81, "correction_included_in_hse06_ev": 0.93, "bonds_of_the_added_Na": "O at 2.17, O at 2.24, O at 2.25, O at 2.30, O at 2.37, O at 2.73 Å", "atoms_with_most_spin": [{"atom": "O76", "spin": 0.82, "from_the_added_atom_angstrom": 2.2, "bonds": "Hf at 2.07, Hf at 2.23, Na at 2.24 Å"}, {"atom": "O42", "spin": 0.11, "from_the_added_atom_angstrom": 3.8, "bonds": "Hf at 2.03, Hf at 2.12, Hf at 2.17 Å"}], "other_minima": [{"uncorrected_energy_over_this_in_hse06_ev": 0.42, "unpaired_electrons": 1, "carriers": "some trapped elsewhere in the film"}], "unpaired_electrons_tried_in_either_method": [1], "starts": {"HSE06": 3, "r²SCAN": 10}, "largest_force_ev_per_angstrom": 0.034, "relaxed_positions_of_atoms_that_moved_over_0.15_angstrom": {"Hf1": [2.81, 9.7, 4.23], "O37": [9.38, 8.52, 4.91], "O42": [1.61, 5.55, 2.76], "O53": [3.34, 7.45, 5.01], "O60": [1.19, 8.69, 3.91], "O71": [0.33, 9.01, 7.25], "O87": [0.06, 11.43, 6.34], "O103": [1.24, 5.84, 7.47], "Na108": [1.24, 7.51, 5.96]}}, {"charge": "−3", "unpaired_electrons": 0, "lowest_of_the_charges_tried_at_fermi_levels": "above 1.80 eV", "formation_energy_in_r2scan_ev": 12.59, "correction_included_in_hse06_ev": 1.63, "bonds_of_the_added_Na": "O at 2.18, O at 2.20, O at 2.27, O at 2.32, O at 2.38 Å", "unpaired_electrons_tried_in_either_method": [0], "starts": {"HSE06": 2, "r²SCAN": 8}, "largest_force_ev_per_angstrom": 0.009, "relaxed_positions_of_atoms_that_moved_over_0.15_angstrom": {"Hf1": [2.81, 9.71, 4.22], "Hf30": [7.99, 7.52, 5.81], "O37": [9.36, 8.64, 4.86], "O53": [3.34, 7.46, 4.97], "O60": [1.19, 8.74, 3.9], "O71": [0.43, 8.92, 7.28], "O76": [10.53, 6.43, 4.34], "O81": [3.83, 5.25, 7.42], "O86": [9.82, 10.93, 3.34], "O87": [0.06, 11.39, 6.39], "O90": [6.28, 6.2, 7.4], "O103": [1.19, 5.85, 7.51]}}]}